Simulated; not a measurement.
{"material": "amorphous SiO₂/largely crystalline HfO₂ with an oxide layer of 75% Ag and 25% B", "family": "dipole layers between amorphous silica and largely crystalline hafnia", "design": {"dopant": "B", "codopant": "Ag", "share": 75}, "added_cations_1e14_per_cm2": {"Ag": 5.44, "B": 1.81}, "method": "Learned potentials made this structure. NEP89 quenched the two films, and PET-MAD relaxed them, and then, with every mass set to 25 u, melted the middle of the stack at 5000 K, held it at 3200 K for 4.5 ps, cooled it to 1400 K in 9 ps and then to 100 K, and relaxed it. r²SCAN at 500 eV (PAW, Γ point, dipole correction) then relaxed it for up to 12 steps, towards 0.12 eV/Å. Atoms tagged 0 stayed where the potentials put them, and those tagged 2 moved as one body. The undoped stacks' and crystalline oxides' values were calculated beforehand in the DFT code, with the same PAW files. A threshold shift is the vacuum step of a blank, which is the same stack with a layer of HfO₂, less this stack's.", "check_against_measurements": "This method missed its check: for six elements, differences between mean shifts were 0.32 V off, where 0.25 was allowed and predicting no change gives 0.44. That supports a large change's direction, and not its size. The other quantities are unchecked. No measured shift was compared for Ag. No measured shift was compared for B.", "limits": "There is no silicon channel, gate metal or fixed charge, and the layer was put at the interface by hand. The potentials have no explicit long-range electrostatics. PET-MAD's energies favour large dipoles more than r²SCAN's do, so it probably exaggerates differences between layers. The slab's free faces can set its gap. The melt's height is fixed by an assumed volume for each oxide, which the added thickness mostly repeats.", "note": "This is one small glass. Its step scatters from glass to glass by 0.6 to 1.2 V, depending on the layer, so only the mean of many is a prediction. A state's shares are as the DFT code divides it among the atoms, and another division would give other shares.", "zero_of_the_shifts": "The blank only adds HfO₂ to HfO₂, which should shift nothing, yet its vacuum step lies 0.26 ± 0.05 V from that of the stack with no layer, for an unknown cause. So the zero of these shifts is unsure by about that much, and those from the blank were mostly more negative than the measured ones.", "threshold_shift_of_all_cells_V": {"mean": -0.777, "standard_error": 0.094, "cells": 124, "mean_from_the_stack_with_no_layer": -0.51}, "r2SCAN": {"vacuum_step_hafnia_less_silica_eV": -0.666, "slab_gap_eV": 2.366, "highest_filled_state_shares": {"Si": 0.0, "O": 0.45, "Hf": 0.03, "Ag": 0.51, "B": 0.0}, "lowest_empty_state_shares": {"Si": 0.02, "O": 0.42, "Hf": 0.06, "Ag": 0.49, "B": 0.01}, "threshold_shift_V": -0.814, "largest_force_left_eV_per_angstrom": 0.072, "dopants": {"Ag": {"effective_coordination_number": 3.1, "oxygen_bond_angstrom": 2.303, "share_of_its_oxygens_on_Si": 0.21, "share_of_its_oxygens_on_Hf": 0.89}, "B": {"effective_coordination_number": 2.98, "oxygen_bond_angstrom": 1.375, "share_of_its_oxygens_on_Si": 0.33, "share_of_its_oxygens_on_Hf": 0.67}}, "Si_O_Si_bridges": 44, "oxygens_on_one_Si": 8, "O_O_bonds": 0}, "structure_from_the_learned_potentials": {"cell_angstrom": [10.5, 10.5, 29.0], "elements": "Si O Si O O O O O O Si O O Si O O O Si O O O Si O O O Si O O O O O Si O Si Si Si Si Si Si O O O O O Si Si O O O Si O O Si O Si Si O O Si O Si O O O O Si O O O O O Si O O Hf O O O O O O O O Hf Hf O Hf O O Hf O O O O O O O O O Hf Hf Hf Hf Hf Hf Hf O Hf O O O O O Hf Hf Hf Hf O O O Hf O O O Hf O O O Hf O O O O O Hf Hf O O O O Hf O Hf O O O Ag Ag O Ag O O B Ag O B Ag Ag O", "tags": "00101001100001000111111100000101000011100011011011010110011001000110111021122122111211212121211222121211122111121121221122221122221212211212122111111111111111", "positions_angstrom": [[4.132, 8.754, 6.153], [2.688, 8.373, 5.452], [8.481, 7.076, 11.638], [7.721, 10.191, 6.515], [8.591, 8.576, 12.222], [3.812, 10.216, 6.761], [1.936, 1.716, 6.272], [6.098, 2.144, 10.795], [3.085, 8.41, 13.209], [5.612, 3.394, 6.865], [0.353, 2.418, 8.362], [10.269, 0.332, 6.868], [8.254, 7.881, 8.689], [9.56, 2.798, 10.544], [8.756, 3.938, 8.124], [3.432, 5.638, 8.572], [9.342, 2.672, 8.955], [3.778, 3.182, 10.276], [1.999, 6.372, 12.451], [6.439, 10.045, 11.271], [3.33, 7.378, 12.018], [5.904, 4.392, 13.325], [8.483, 0.688, 12.389], [3.189, 7.74, 10.415], [0.407, 1.832, 6.823], [3.043, 1.366, 8.541], [9.001, 9.326, 8.672], [4.945, 4.82, 6.442], [0.233, 7.231, 5.773], [7.335, 6.256, 12.389], [9.237, 6.753, 6.212], [1.585, 1.778, 10.798], [8.638, 3.799, 6.497], [2.546, 6.866, 9.196], [3.883, 5.871, 7.017], [1.753, 7.31, 6.299], [5.38, 3.406, 10.047], [7.606, 9.833, 12.401], [5.908, 0.559, 15.508], [9.83, 2.774, 5.996], [2.514, 5.866, 6.121], [5.71, 3.415, 8.47], [0.054, 2.079, 12.922], [9.192, 1.492, 13.605], [7.04, 8.724, 6.295], [6.863, 9.731, 13.84], [9.616, 0.361, 14.705], [8.46, 1.379, 8.477], [5.469, 0.842, 11.544], [1.269, 6.136, 9.934], [4.424, 7.41, 7.041], [0.859, 5.745, 11.43], [5.634, 8.903, 5.491], [5.914, 5.486, 12.166], [0.414, 2.678, 11.462], [9.16, 6.843, 7.834], [8.917, 5.226, 5.784], [3.053, 1.731, 10.116], [4.712, 6.57, 12.168], [3.354, 1.25, 6.973], [6.888, 8.104, 7.817], [9.913, 6.349, 11.819], [7.098, 3.296, 6.2], [4.581, 2.198, 6.461], [8.854, 0.055, 7.627], [3.966, 0.647, 10.944], [5.434, 1.034, 13.178], [1.863, 7.658, 7.918], [8.012, 7.228, 10.11], [5.885, 4.783, 10.7], [9.977, 0.206, 16.304], [8.114, 7.74, 5.549], [9.125, 1.629, 23.494], [2.286, 6.782, 14.754], [5.087, 5.119, 19.112], [6.316, 1.626, 23.544], [9.126, 5.131, 23.492], [8.449, 8.633, 19.74], [1.386, 3.378, 21.733], [3.881, 8.627, 23.495], [2.588, 5.193, 19.902], [10.201, 4.81, 18.765], [9.14, 6.713, 19.301], [10.42, 10.376, 23.121], [3.787, 5.724, 14.816], [3.967, 3.516, 19.422], [3.876, 1.634, 23.49], [0.526, 1.455, 16.573], [7.753, 1.628, 22.021], [7.866, 1.544, 19.907], [3.917, 6.877, 21.536], [8.74, 5.04, 15.705], [9.132, 8.629, 23.495], [5.142, 2.105, 18.701], [0.561, 10.124, 18.881], [3.873, 5.131, 23.496], [6.315, 5.127, 23.546], [3.911, 3.384, 21.535], [7.0, 4.064, 14.928], [5.17, 6.878, 23.121], [4.324, 10.25, 19.378], [2.504, 5.129, 22.019], [8.825, 3.36, 19.321], [4.179, 6.859, 19.523], [1.479, 5.39, 18.066], [6.636, 3.378, 21.732], [10.423, 6.878, 23.117], [7.964, 5.157, 19.932], [2.78, 8.678, 19.809], [2.942, 10.443, 17.86], [6.708, 5.967, 15.824], [9.162, 3.377, 21.538], [6.502, 1.612, 17.285], [1.522, 1.454, 18.394], [7.753, 5.128, 22.021], [1.721, 8.689, 17.861], [9.165, 10.376, 21.537], [1.066, 5.128, 23.542], [0.936, 4.176, 11.701], [9.166, 0.035, 19.39], [1.066, 1.627, 23.548], [6.322, 8.629, 23.547], [6.639, 10.377, 21.729], [5.165, 3.378, 23.119], [5.304, 8.45, 19.589], [0.504, 7.208, 18.638], [6.641, 6.879, 21.734], [5.173, 10.376, 23.119], [1.389, 10.378, 21.733], [3.916, 10.375, 21.538], [5.879, 10.338, 18.084], [9.166, 6.879, 21.535], [2.608, 8.372, 15.92], [2.508, 8.629, 22.021], [2.502, 1.628, 22.022], [2.851, 1.609, 19.94], [2.411, 3.412, 17.958], [1.392, 6.88, 21.727], [10.344, 1.973, 19.324], [10.416, 3.377, 23.121], [7.953, 2.975, 17.613], [7.757, 8.628, 22.022], [1.072, 8.626, 23.544], [8.677, 0.281, 17.322], [1.225, 5.698, 16.076], [3.722, 3.953, 16.136], [4.455, 9.482, 15.944], [0.272, 9.308, 16.424], [4.875, 6.732, 16.609], [8.279, 2.615, 14.282], [8.301, 6.739, 17.446], [6.048, 0.3, 14.194], [6.841, 8.449, 17.654], [5.775, 3.088, 16.061], [7.976, 5.963, 16.365], [10.309, 3.549, 16.142], [1.506, 9.758, 14.274], [2.99, 6.879, 17.893]]}, "structure_after_r2SCAN": {"cell_angstrom": [10.5, 10.5, 29.0], "elements": "Si O Si O O O O O O Si O O Si O O O Si O O O Si O O O Si O O O O O Si O Si Si Si Si Si Si O O O O O Si Si O O O Si O O Si O Si Si O O Si O Si O O O O Si O O O O O Si O O Hf O O O O O O O O Hf Hf O Hf O O Hf O O O O O O O O O Hf Hf Hf Hf Hf Hf Hf O Hf O O O O O Hf Hf Hf Hf O O O Hf O O O Hf O O O Hf O O O O O Hf Hf O O O O Hf O Hf O O O Ag Ag O Ag O O B Ag O B Ag Ag O", "tags": "00101001100001000111111100000101000011100011011011010110011001000110111021122122111211212121211222121211122111121121221122221122221212211212122111111111111111", "positions_angstrom": [[4.132, 8.754, 6.153], [2.688, 8.373, 5.452], [8.485, 7.123, 11.648], [7.721, 10.191, 6.515], [8.55, 8.629, 12.217], [3.812, 10.216, 6.761], [1.936, 1.716, 6.272], [6.082, 2.194, 10.799], [3.087, 8.543, 13.099], [5.612, 3.394, 6.865], [0.353, 2.418, 8.362], [10.269, 0.332, 6.868], [8.254, 7.881, 8.689], [9.56, 2.858, 10.534], [8.756, 3.938, 8.124], [3.432, 5.638, 8.572], [9.342, 2.672, 8.955], [3.768, 3.23, 10.253], [2.043, 6.448, 12.407], [6.406, 10.092, 11.266], [3.361, 7.47, 11.963], [5.826, 4.464, 13.293], [8.459, 0.759, 12.333], [3.201, 7.784, 10.357], [0.407, 1.832, 6.823], [3.043, 1.366, 8.541], [9.001, 9.326, 8.672], [4.945, 4.82, 6.442], [0.233, 7.231, 5.773], [7.366, 6.252, 12.386], [9.237, 6.753, 6.212], [1.577, 1.852, 10.769], [8.638, 3.799, 6.497], [2.546, 6.866, 9.196], [3.883, 5.871, 7.017], [1.753, 7.31, 6.299], [5.372, 3.451, 10.043], [7.586, 9.902, 12.388], [5.975, 0.739, 15.483], [9.83, 2.774, 5.996], [2.514, 5.866, 6.121], [5.71, 3.415, 8.47], [0.059, 2.116, 12.888], [9.153, 1.602, 13.535], [7.04, 8.724, 6.295], [6.86, 9.832, 13.834], [9.526, 0.505, 14.666], [8.46, 1.379, 8.477], [5.445, 0.892, 11.54], [1.27, 6.147, 9.927], [4.424, 7.41, 7.041], [0.872, 5.809, 11.438], [5.634, 8.903, 5.491], [5.906, 5.552, 12.134], [0.416, 2.745, 11.45], [9.16, 6.843, 7.834], [8.917, 5.226, 5.784], [3.047, 1.779, 10.104], [4.758, 6.69, 12.102], [3.354, 1.25, 6.973], [6.888, 8.104, 7.817], [9.944, 6.448, 11.826], [7.098, 3.296, 6.2], [4.581, 2.198, 6.461], [8.854, 0.055, 7.627], [3.944, 0.699, 10.942], [5.395, 1.101, 13.165], [1.863, 7.658, 7.918], [8.022, 7.242, 10.114], [5.874, 4.841, 10.668], [9.999, 0.374, 16.223], [8.114, 7.74, 5.549], [9.18, 1.837, 23.383], [2.282, 6.943, 14.678], [5.124, 5.317, 19.017], [6.371, 1.835, 23.433], [9.181, 5.34, 23.38], [8.498, 8.833, 19.622], [1.441, 3.586, 21.621], [3.936, 8.836, 23.384], [2.638, 5.393, 19.798], [10.25, 5.008, 18.644], [9.184, 6.918, 19.169], [10.475, 10.584, 23.009], [3.783, 5.893, 14.72], [4.013, 3.72, 19.315], [3.931, 1.842, 23.379], [0.549, 1.63, 16.458], [7.808, 1.837, 21.91], [7.911, 1.75, 19.782], [3.972, 7.085, 21.424], [8.796, 5.254, 15.539], [9.187, 8.838, 23.383], [5.195, 2.293, 18.639], [0.609, 10.325, 18.758], [3.928, 5.34, 23.384], [6.37, 5.335, 23.434], [3.966, 3.593, 21.424], [7.032, 4.246, 14.848], [5.225, 7.086, 23.01], [4.362, 10.458, 19.28], [2.56, 5.337, 21.908], [8.893, 3.57, 19.215], [4.239, 7.072, 19.414], [1.53, 5.59, 17.978], [6.691, 3.587, 21.62], [10.478, 7.086, 23.005], [8.022, 5.364, 19.816], [2.828, 8.884, 19.693], [2.988, 10.648, 17.741], [6.754, 6.173, 15.698], [9.217, 3.585, 21.426], [6.587, 1.8, 17.248], [1.57, 1.659, 18.275], [7.808, 5.337, 21.909], [1.767, 8.884, 17.749], [9.22, 10.585, 21.426], [1.121, 5.337, 23.431], [0.922, 4.242, 11.727], [9.23, 0.235, 19.298], [1.121, 1.835, 23.437], [6.377, 8.838, 23.435], [6.694, 10.585, 21.617], [5.22, 3.587, 23.007], [5.348, 8.664, 19.521], [0.562, 7.406, 18.547], [6.696, 7.088, 21.623], [5.228, 10.585, 23.008], [1.444, 10.587, 21.621], [3.971, 10.583, 21.426], [5.938, 10.524, 18.015], [9.221, 7.088, 21.423], [2.641, 8.548, 15.806], [2.563, 8.838, 21.91], [2.557, 1.837, 21.91], [2.883, 1.812, 19.829], [2.46, 3.61, 17.846], [1.447, 7.088, 21.615], [10.405, 2.168, 19.23], [10.471, 3.585, 23.01], [8.065, 3.17, 17.489], [7.813, 8.837, 21.911], [1.128, 8.835, 23.432], [8.717, 0.456, 17.259], [1.245, 5.868, 16.004], [3.766, 4.031, 15.948], [4.51, 9.642, 15.903], [0.323, 9.491, 16.311], [4.91, 6.852, 16.494], [8.262, 2.786, 14.124], [8.379, 6.946, 17.298], [6.06, 0.417, 14.183], [6.864, 8.622, 17.529], [5.86, 3.267, 16.019], [8.038, 6.17, 16.218], [10.323, 3.714, 15.993], [1.591, 9.983, 14.198], [3.049, 7.077, 17.779]]}, "run_times": ["melt and quench of 2 cells with the learned potential PET-MAD, 64 runs (158 atoms): 3,214 to 6,331 s each on 4 vCPUs (AMD EPYC, Intel Xeon).", "r²SCAN relaxation, 126 runs (158 atoms): 135 to 856 s each on 16 vCPUs (AMD EPYC, Intel Xeon).", "HSE06 single point, 4 runs (158 atoms): 378 to 540 s each on 16 vCPUs (AMD EPYC)."]}